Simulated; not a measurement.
{"formula": "La2Ni3As4", "space_group": "P-4m2", "property": "relaxed structure and formation energy", "method": {"name": "r²SCAN", "program": "dft", "known_error": "On compounds other than oxides and halides in our tests, it missed measured formation enthalpies by 0.06 eV per atom and volumes by 1.6% on average. Its competing phases and elements may have used any of our builds. Put on one zero, their energies agreed within 0.13 meV per atom in nine of ten, but about one magnetic run in fifty ended in another state."}, "notes": ["A learned potential took the relaxation's first steps, and DFT finished it. No distortion of lower symmetry was looked for, except any that an order of spins or orbitals brings, so the crystal may be unstable against one.", "In our tests the cohesive energies of 22 transition metals missed by 0.4 eV per atom on average, and a compound carries its elements' errors in proportion.", "The states at the Fermi level are averaged over about 0.1 eV.", "A label such as Ni1 counts that element's sites, in the structure's order.", "The formation energy is relative to double hcp La, ferromagnetic fcc Ni and black As (not its usual form).", "Our list of phases has no other structure of this formula, so none was compared."], "structure": {"cell": {"a": 4.149, "c": 9.754}, "sites": [["La", "2g", 0, 0.5, 0.2634], ["Ni", "1a", 0, 0, 0], ["Ni", "1b", 0.5, 0.5, 0], ["Ni", "1c", 0.5, 0.5, 0.5], ["As", "2g", 0, 0.5, 0.6138], ["As", "2g", 0, 0.5, 0.8842]], "relaxed_in": "r²SCAN", "before_relaxation": {"source": "a calculated one, made by putting other elements into a structure from the Materials Project or the Crystallography Open Database and relaxing it with the learned potential PET-OMat", "space_group": "P-4m2", "cell": {"a": 4.144, "c": 9.855}, "sites": [["La", "2g", 0, 0.5, 0.2607], ["Ni", "1a", 0, 0, 0], ["Ni", "1b", 0.5, 0.5, 0], ["Ni", "1c", 0.5, 0.5, 0.5], ["As", "2g", 0, 0.5, 0.6133], ["As", "2g", 0, 0.5, 0.881]]}}, "values": {"formation_energy_eV_per_atom": -0.965, "energy_above_hull_meV_per_atom": 32, "cohesive_energy_eV_per_atom": 4.66, "band_gap_eV": 0.0, "states_at_fermi_level_per_eV_per_atom": 0.42, "unenhanced_sommerfeld_coefficient_mJ_per_K2_per_mol_of_atoms": 0.99, "density_g_per_cm3": 7.45, "volume_Å3_per_atom": 18.65, "magnetic_order": "none", "dimensions_of_bonding": 3, "is_polar": false, "nearest_neighbours_Å": {"Ni–As": 2.35, "La–Ni": 3.1}, "neighbours": {"La": "6 Ni (2 at 3.10 and 4 at 3.30 Å) and 9 As (4 at 3.17, 4 at 3.27 and 1 at 3.42 Å) [1 more As at 3.70 Å]", "Ni1": "4 As at 2.36 Å, 4 Ni at 2.93 Å and 4 La at 3.30 Å [NiAs₄ tetrahedron, angles 103 to 123°]", "Ni2": "4 As at 2.36 Å, 4 Ni at 2.93 Å and 4 La at 3.30 Å [NiAs₄ tetrahedron, angles 103 to 123°]", "Ni3": "4 As at 2.35 Å and 4 La at 3.10 Å [NiAs₄ tetrahedron, angles 103 to 124°]", "As1": "2 Ni at 2.35 Å (124° apart), 1 As at 2.64 Å and 5 La (4 at 3.17 and 1 at 3.42 Å)", "As2": "4 Ni at 2.36 Å, 1 As at 2.64 Å and 4 La at 3.27 Å"}, "lowest_mixture_of_other_formulas": [{"formula": "LaNi2As2", "space_group": "Pnma", "share_of_atoms": 0.741, "formation_energy_eV_per_atom": -0.936, "structure_is_from": "our own calculations"}, {"formula": "LaAs", "space_group": "Fm-3m", "share_of_atoms": 0.148, "formation_energy_eV_per_atom": -1.838, "structure_is_from": "the Materials Project"}, {"formula": "NiAs2", "space_group": "Pnnm", "share_of_atoms": 0.111, "formation_energy_eV_per_atom": -0.28, "structure_is_from": "the Materials Project"}], "energy_above_that_mixture_meV_per_atom": 32}, "notes_on_the_results": {"notes": ["The hull is built from a list of measured and predicted phases of these elements, in the same method. Most of those were relaxed by a learned potential and then loosely by DFT, which in a few left the potential's cell as it was. Where a further search of such a phase's structure and magnetic order ended lower and lowers the hull, that result counts.", "Through its 9 As, La shares faces with 4 La and 2 Ni, edges with 8 La and 4 Ni, and corners with 12 Ni. Through their 4 As, Ni1 and Ni2 each share edges with 4 La and 4 Ni, and corners with 8 La and 4 Ni (Ni–As–Ni 123°). Through its 4 As, Ni3 shares faces with 4 La, and corners with 8 La and 4 Ni (Ni–As–Ni 124°).", "No lower state came from starting with parallel spins."]}, "run_times": {"relaxation_and_ground_state": ["r²SCAN single point, 5 runs (9 atoms): from 12 s (196 k-points, light settings) to 26 s (576 k-points) on 4 vCPUs (AMD EPYC), summing to 96 s.", "r²SCAN relaxation (9 atoms, 256 k-points, 5 steps): 33 s on 4 vCPUs (AMD EPYC).", "r²SCAN single point with band energies (9 atoms, 256 k-points, bands at 144 k-points): 10 s on 16 vCPUs (AMD EPYC).", "Together these used 11 vCPU-minutes."]}}